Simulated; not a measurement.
{"formula": "Ca2Pt3O8", "space_group": "R-3m", "property": "Raman spectrum", "method": {"name": "harmonic modes at Γ, from force constants, Born charges and Raman tensors by perturbation theory in r²SCAN, with Placzek's formula for a powder's areas at 532 nm and 300 K, off resonance", "program": "The DFT code, with our own scripts for the modes, their symmetries and their areas", "known_error": "In our tests on 40 insulators, half of 110 measured Raman lines were met within 1.4%, and nine in ten within 7%; the line of largest area was the one that is measured strongest in 8 of 10 crystals (whose spectra we took from memory), and no efficiency was set against a measured one."}, "notes": ["Strongest means of largest area. Widths aren't calculated, and a narrow line may stand taller.", "Only a few kinds of bond are examined in naming a mode's motion, so it may also stretch others.", "The values leave out spin–orbit coupling.", "The remaining notes are on the crystal's structure and ground state.", "In our tests on compounds of Rh, Ir, Pd, Pt or Au with oxygen or a halogen, the gap in r²SCAN was typically 30 to 50% narrower than HSE06's, which may itself be too wide."], "caution": "Some of these results are doubtful; see the notes after them.", "values": {"lines_allowed_by_symmetry": 9, "strongest_line_cm-1": 623, "strongest_line_percent_of_area": 35, "strongest_line_efficiency_1e-9_per_cm_per_sr": 490, "total_efficiency_1e-9_per_cm_per_sr": 1400, "lines": [{"frequency_cm-1": 207, "symmetry": "A1g", "area_percent_of_strongest": 5, "kinetic_energy_and_motion": "Ca 94%"}, {"frequency_cm-1": 253, "symmetry": "Eg", "area_percent_of_strongest": 14, "kinetic_energy_and_motion": "Ca 98%"}, {"frequency_cm-1": 271, "symmetry": "Eg", "area_percent_of_strongest": 11, "kinetic_energy_and_motion": "O 100%"}, {"frequency_cm-1": 391, "symmetry": "A1g", "area_percent_of_strongest": 6, "kinetic_energy_and_motion": "O 94%"}, {"frequency_cm-1": 469, "symmetry": "A1g", "area_percent_of_strongest": 2, "kinetic_energy_and_motion": "O 100%; stretches Pt–O"}, {"frequency_cm-1": 528, "symmetry": "Eg", "area_percent_of_strongest": 93, "kinetic_energy_and_motion": "O 100%; stretches Pt–O"}, {"frequency_cm-1": 558, "symmetry": "Eg", "area_percent_of_strongest": 37, "kinetic_energy_and_motion": "O 100%; stretches Pt–O"}, {"frequency_cm-1": 594, "symmetry": "Eg", "area_percent_of_strongest": 15, "kinetic_energy_and_motion": "O 98%; stretches Pt–O"}, {"frequency_cm-1": 623, "symmetry": "A1g", "area_percent_of_strongest": 100, "kinetic_energy_and_motion": "O 99%; stretches Pt–O"}], "optical_modes_by_where_symmetry_allows_them": {"Raman": "4A1g + 5Eg", "infrared": "5A2u + 7Eu", "neither Raman nor infrared": "2A1u + A2g"}, "mean_electronic_permittivity": 5.2}, "structure": {"cell": {"a": 6.223, "c": 15.366}, "sites": [["Ca", "6c", 0, 0, 0.3548], ["Pt", "9d", 0.5, 0, 0.5], ["O", "6c", 0, 0, 0.1045], ["O", "18h", 0.149, 0.851, 0.2377]], "relaxed_in": "r²SCAN", "starting_structure": "a measured one from the Crystallography Open Database"}, "ground_state": {"method": "r²SCAN", "program": "dft", "energy_above_hull_meV_per_atom": 0, "magnetic_order": "none"}, "notes_on_the_results": {"notes": ["The line at 528 cm⁻¹ is 93% as strong as the strongest, so a small error could make them change places.", "In the vibration at 623 cm⁻¹, with the largest move of an atom taken as 0.1 Å, the first-order changes of length include +0.02 to +0.06 Å for Pt–O (2.03 Å long) and −0.10 to −0.01 Å for Ca–O (2.29 to 2.41 Å long, and changing most at 2.29).", "For the three strongest lines, the sites with at least 15% of the kinetic energy are: O2 (93%) in the A1g line at 623 cm⁻¹; O1 (70%) and O2 (29%) in the Eg line at 528 cm⁻¹; O2 (83%) and O1 (16%) in the Eg line at 558 cm⁻¹. An element's sites are numbered in the structure's order.", "With a least direct gap of only 1.60 eV in r²SCAN, the Raman strengths are rough, and in our test a gap of 1.2 eV gave ZnO the wrong strongest line. They grow fast as a gap narrows, so any error in the gap shows in them, and a laser of 2.33 eV that is near the real gap, or above it, gives other strengths, by resonance.", "A separate calculation of its harmonic spectrum, by frozen waves, found no imaginary mode at its own wavevectors.", "The remaining notes are on the crystal's structure and ground state.", "Learned potentials relaxed some other structures of this formula and put them higher, and DFT didn't calculate them, so one may still be lower."]}, "run_times": {"this_property": ["r²SCAN DFPT Γ-point phonons, permittivity and Born charges with their ground state (13 atoms, 108 k-points, further k-points of its own for the field's response): 32 s on 16 vCPUs (AMD EPYC).", "r²SCAN DFPT Raman tensors and χ⁽²⁾ with their ground state (13 atoms, 4×4×4 k-mesh, further k-points of its own for the field's response): 1.8 min on 16 vCPUs (AMD EPYC).", "Together these used 38 vCPU-minutes."]}}